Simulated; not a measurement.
{"formula": "CsKCl6", "space_group": "P2/m", "property": "orbital make-up of the electronic states", "method": {"name": "r²SCAN+rVV10, with Löwdin's projections of the states", "program": "our DFT code", "known_error": "In our tests on 61 crystals, our DFT code and VASP agreed within 0.05 eV on a centre and 1 point on a share nine times in ten, but another choice of orbitals often changes a share by 10 to 60% of itself, and typically moves a centre by 0.1 eV, or by 0.3 for an early metal's d and 0.7 for a metal's p."}, "notes": ["Our DFT code projects the states on free atoms' orbitals, made orthogonal by Löwdin's method, and our own script averages over energy, so counts and shares are approximate.", "A shell's centre is the mean energy of the middle 80% of its filled states, over all its element's atoms, and its marks are the means around their 10% and 90% points. Its count includes its share of the bonds, so a formally empty shell has one too.", "Energies are from the valence-band top, and states are counted down to −17 eV. A shell may have gaps between its marks, so its centre is a mean and needn't be a level. Weight in a distant band can pull a mark far out, and the centre too.", "The shares of the highest filled and the lowest empty state are means over any states that are degenerate with them. Those within 0.3 eV can differ, since a flatter band nearby can outweigh that state.", "The rest of the states lies in shells that aren't named, such as most elements' outer s, or in no orbital, as between the atoms. Most metals' empty p shells aren't projected on, so their neighbours' counts and shares take in part of that weight.", "The empty d shell of Cs isn't projected on, so the other atoms' shares take in part of that weight.", "These states are calculated without spin–orbit coupling, which would split Cs 5p.", "The remaining notes are on the crystal's structure and ground state.", "DFT overbinds the Cl₃⁻ ion. In our test of the free ion, Cl⁻ and Cl₂ bind by 1.07 eV in CCSD(T), but by 1.50 in r²SCAN and 1.29 in HSE06. So a crystal that holds it can seem more stable than it is, by about that difference for each ion. In our tests on three salts of Br₃⁻ and I₃⁻, which are measured from the solid halogens, r²SCAN and HSE06 differed by under 0.1 eV, against 0.6 to 0.7 for those of F₃⁻.", "The gap of a halide in r²SCAN+rVV10 is typically 25 to 35% too narrow, by our tests."], "structure": {"cell": {"a": 5.051, "b": 5.907, "c": 7.843, "beta": 103.8}, "sites": [["Cs", "1a", 0, 0, 0], ["K", "1h", 0.5, 0.5, 0.5], ["Cl", "1c", 0, 0, 0.5], ["Cl", "1e", 0.5, 0.5, 0], ["Cl", "2m", 0.4175, 0, 0.6949], ["Cl", "2n", 0.1028, 0.5, 0.7816]], "relaxed_in": "r²SCAN+rVV10", "starting_structure": "a calculated one from the Open Quantum Materials Database"}, "values": {"filled_shells": {"Cs 5p": {"electrons_per_atom": 6.0, "centre_eV": -6.06, "lower_mark_eV": -6.2, "upper_mark_eV": -5.3}, "K 3p": {"electrons_per_atom": 6.0, "centre_eV": -11.8, "lower_mark_eV": -11.9, "upper_mark_eV": -11.7}, "Cl 3p": {"electrons_per_atom": 5.3, "centre_eV": -1.64, "lower_mark_eV": -4.5, "upper_mark_eV": -0.2}}, "shares_within_0.3_eV_of_the_valence_band_top_percent": {"Cl 3p": 99, "the rest": 1}, "shares_within_0.3_eV_of_the_conduction_band_bottom_percent": {"Cl 3p": 92, "the rest": 8}, "shares_of_the_highest_filled_state_percent": {"Cl 3p": 99, "the rest": 1}, "shares_of_the_lowest_empty_state_percent": {"Cl 3p": 87, "the rest": 13}}, "ground_state": {"method": "r²SCAN+rVV10", "program": "our DFT code", "energy_above_hull_meV_per_atom": 25, "magnetic_order": "none"}, "notes_on_the_results": {"notes": ["The highest energy at which Cs 5p holds most of the states is −5.88 eV, and the next band begins 0.95 eV above that. The highest energy at which K 3p holds most of the states is −11.73 eV, and the next band begins 5.35 eV above that.", "The remaining notes are on the crystal's structure and ground state.", "The crystal's relaxation began in space group P-1 with 8 atoms in the primitive cell, and ended within 0.03 Å of the higher symmetry of space group P2/m."]}, "run_times": {"this_property": ["Our DFT code, r²SCAN+rVV10 single point with density of states (8 atoms, 100 k-points, 960-point k-mesh for the density of states): 30 s on 16 vCPUs (Intel Xeon)."]}}